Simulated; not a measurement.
{"formula": "BaCoN3", "space_group": "C2/m", "property": "relaxed structure and formation energy", "method": {"name": "r²SCAN", "program": "dft", "known_error": "On compounds other than oxides and halides in our tests, it missed measured formation enthalpies by 0.06 eV per atom and volumes by 1.6% on average. Its competing phases and elements may have used any of our builds. Put on one zero, their energies agreed within 0.13 meV per atom in nine of ten, but about one magnetic run in fifty ended in another state."}, "notes": ["A learned potential took the relaxation's first steps, and DFT finished it. No distortion of lower symmetry was looked for, except any that an order of spins or orbitals brings, so the crystal may be unstable against one.", "The hull is built from a list of measured and predicted phases of these elements, in the same method. Most of those were relaxed by a learned potential and then loosely by DFT, which in a few left the potential's cell as it was.", "In our tests the cohesive energies of 22 transition metals missed by 0.4 eV per atom on average, and a compound carries its elements' errors in proportion.", "A label such as N1 counts that element's sites, in the structure's order.", "The formation energy is relative to bcc Ba, ferromagnetic fcc Co (lower in r²SCAN than its usual form) and N₂ molecules.", "Our list of phases has no other structure of this formula, so none was compared.", "Its gap is called direct or indirect in the zone of the magnetic cell, which is twice as large as the crystal's primitive cell and folds its bands.", "r²SCAN can choose the wrong magnetic order, or give one to a crystal that really has none."], "caution": "Some of these results are doubtful; see the notes after them.", "values": {"formation_energy_eV_per_atom": -0.414, "energy_above_hull_meV_per_atom": 0, "cohesive_energy_eV_per_atom": 4.64, "band_gap_eV": 0.53, "gap_is_direct": true, "least_direct_gap_eV": 0.53, "density_g_per_cm3": 4.2, "volume_Å3_per_atom": 18.84, "magnetic_order": "antiferromagnetic", "kind_of_order_is_decided_in_this_method": true, "net_moment_μB_per_formula_unit": 0.0, "dimensions_of_bonding": 3, "is_polar": false, "nearest_neighbours_Å": {"N–N": 1.16, "Co–N": 1.69, "Ba–N": 2.75}, "neighbours": {"Ba": "6 N at 2.75 to 3.00 Å [1 more N at 3.27 Å]", "Co": "3 N (1 at 1.69, 1 at 1.80 and 1 at 1.81 Å) and 1 Co at 2.17 Å [CoN₃ trigonal plane]", "N1": "1 N at 1.16 Å and 2 Ba at 2.99 Å", "N2": "2 Co at 1.80 and 1.81 Å (74° apart) and 3 Ba (1 at 2.75 and 2 at 2.76 Å)", "N3": "1 N at 1.16 Å, 1 Co at 1.69 Å (N–N–Co 176°) and 1 Ba at 3.00 Å"}, "shortest_distances_of_other_pairs_Å": {"Ba–Co": 3.26}, "lowest_mixture_of_other_formulas": [{"formula": "BaN2", "space_group": "C2/c", "share_of_atoms": 0.6, "formation_energy_eV_per_atom": -0.68, "structure_is_from": "the Materials Project"}, {"formula": "N2", "space_group": "Pa-3", "share_of_atoms": 0.2, "formation_energy_eV_per_atom": -0.016, "structure_is_from": "the Materials Project"}, {"formula": "Co", "share_of_atoms": 0.2}], "energy_above_that_mixture_meV_per_atom": -3}, "structure": {"cell": {"a": 11.486, "b": 4.349, "c": 7.682, "beta": 100.87}, "sites": [["Ba", "4i", 0.1762, 0, 0.2788], ["Co", "4i", 0.4651, 0, 0.3585], ["N", "4i", 0.3541, 0, 0.993], ["N", "4i", 0.3803, 0, 0.533], ["N", "4i", 0.4032, 0, 0.1402]], "relaxed_in": "r²SCAN", "before_relaxation": {"source": "a calculated one from the Open Quantum Materials Database", "space_group": "C2/m", "cell": {"a": 11.211, "b": 4.344, "c": 7.711, "beta": 100.51}, "sites": [["Ba", "4i", 0.1715, 0, 0.2754], ["Co", "4i", 0.4662, 0, 0.3583], ["N", "4i", 0.3541, 0, 0.9914], ["N", "4i", 0.378, 0, 0.5292], ["N", "4i", 0.4043, 0, 0.14]]}}, "notes_on_the_results": {"notes": ["Through its 6 N, Ba shares edges with 4 Ba and 1 Co, and corners with 5 Co. Through its 3 N, Co shares edges with 1 Ba and 1 Co, and corners with 5 Ba.", "The relaxed crystal is itself among the listed phases, one from Alexandria.", "Without a U, the gap in r²SCAN of a compound with moments on an open d shell can be several times too narrow."]}, "run_times": {"relaxation_and_ground_state": ["The learned potential PET-OMat, first guess at the structure, which DFT may not use (10 atoms): 13 s on 4 vCPUs (Intel Xeon).", "r²SCAN single point, 5 runs (10 atoms): from 11 s to 12 s (both of those: 60 k-points, spin-polarised) on 4 vCPUs (AMD EPYC), summing to 59 s.", "r²SCAN single point, 36 runs: from 6 s (20 atoms, 96 k-points, spin-polarised, light settings) to 23 s (20 atoms, 120 k-points, spin-polarised) on 16 vCPUs (AMD EPYC), summing to 7.8 min.", "r²SCAN relaxation, 9 runs: from 11 s (10 atoms, 200 k-points, 3 steps) to 45 s (10 atoms, 200 k-points, spin-polarised, 7 steps) on 16 vCPUs (AMD EPYC), summing to 3.5 min.", "r²SCAN single point with band energies, 2 runs (20 atoms, 120 k-points, spin-polarised): 20 s (bands at 31 k-points) and 55 s (bands at 196 k-points) on 16 vCPUs (AMD EPYC).", "Together these used 3.4 vCPU-hours."]}}